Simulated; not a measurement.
{"formula": "UI2F", "space_group": "R3m", "property": "electric field gradients and quadrupole couplings", "method": {"name": "r²SCAN+rVV10", "program": "dft", "known_error": "In our tests on 74 crystals, none a known magnet or with a U, 83 quadrupole couplings lay typically 10% from the measured ones, but small ones can be far off, and in four salts with nearly degenerate d orbitals Fe's Mössbauer splittings were mostly 1.6 to 3 times too large."}, "notes": ["The gradients are for atoms at rest. Vzz is the tensor's principal value of largest size. A coupling is the size of eQVzz/h, for the isotope's tabulated quadrupole moment Q (Stone, IAEA, INDC(NDS)-0833, 2021). A site's number counts its element's sites in the structure's order.", "Spin–orbit coupling is left out, which can move the gradients at and beside U and I. In our tests it moved some heavy elements' by next to nothing, and Bi's in Bi₂Se₃ by over half.", "The gradients are those of the magnetic state, whose order, uneven filling of the orbitals or slight distortion can give a site a gradient or an asymmetry that the structure's symmetry forbids. Where it makes a site's atoms differ, the largest is given. An NQR line leaves out the hyperfine field of that order, which would split it.", "The remaining notes are on the crystal's structure and ground state.", "A partly filled 5f shell has several states in r²SCAN, and a calculation can end in one that is up to 0.1 eV per atom above the lowest, with another gap and another ranking of the magnetic orders.", "The ground state's moments on uranium are the spins alone, without the orbital moments that spin–orbit coupling brings. The real moments on uranium, and their order, may be quite different, or they may vanish.", "r²SCAN puts the filled 5f levels of uranium too high and the empty ones too low, so the real gap may be much wider than r²SCAN's, as it was by 1.5 to 2 eV in our tests of three dioxides.", "With spin–orbit coupling a gap in r²SCAN+rVV10 is usually too narrow, so it needn't be nearer the real one than the gap without.", "r²SCAN+rVV10 can choose the wrong magnetic order, or give one to a crystal that really has none."], "caution": "The crystal's structure or ground state is in some doubt; see the notes after the results.", "structure": {"cell": {"a": 4.248, "c": 23.457}, "sites": [["U", "3a", 0, 0, 0], ["I", "3a", 0, 0, 0.2396], ["I", "3a", 0, 0, 0.4272], ["F", "3a", 0, 0, 0.6667]], "relaxed_in": "r²SCAN+rVV10", "starting_structure": "a calculated one from the Alexandria database"}, "values": {"sites": {"U": {"Vzz_1e21_V_per_m2": null}, "I1": {"Vzz_1e21_V_per_m2": 7.76, "asymmetry": 0.22, "Vzz_axis": "at 55° to its shortest bond (to F)", "isotope": "127I", "quadrupole_coupling_size_MHz": 129, "highest_NQR_line_MHz": 38.3}, "I2": {"Vzz_1e21_V_per_m2": 7.91, "asymmetry": 0.21, "Vzz_axis": "at 55° to its shortest bond (to F)", "isotope": "127I", "quadrupole_coupling_size_MHz": 132, "highest_NQR_line_MHz": 39.1}, "F": {"Vzz_1e21_V_per_m2": -5.6, "asymmetry": 0.03}}}, "ground_state": {"method": "r²SCAN+rVV10", "program": "dft", "energy_above_hull_meV_per_atom": 0, "magnetic_order": "ferromagnetic", "kind_of_order_is_decided_in_this_method": false}, "notes_on_the_results": {"notes": ["In 10²¹ V/m², Vzz comes out as +25.0 (asymmetry 0.29) at U. That isn't given as a value, since the f shell may be partly filled, and this calculation can't be relied on for which of its orbitals are filled.", "By Löwdin's projections, I1's p orbital along the axis of Vzz holds 1.72 electrons, and the two across it 1.75 each on average; I2's p orbital along the axis of Vzz holds 1.72 electrons, and the two across it 1.75 each on average. These counts move charge from anions to cations, so they compare only between sites with like neighbours, and to about 0.03 electron. In our tests an imbalance of under 0.2 electron followed the gradient poorly.", "The remaining notes are on the crystal's structure and ground state.", "The magnetic order is undecided, since an order that lay near or below parallel spins in rougher runs has no final run on this structure.", "The gap depends on the magnetic order: on the k-points of the final runs in r²SCAN+rVV10, an order with opposed spins at +4.2 meV per U has a gap about 0.3 eV wider than the given order's.", "A distortion to a lower symmetry shifts atoms by up to 0.02 Å, which is averaged out in the structure that is given."]}, "run_times": {"this_property": ["r²SCAN+rVV10 single point with electric field gradients, 2 runs (8 atoms, 160 k-points, spin-polarised): 2.9 to 8.9 min each on 16 vCPUs (Intel Xeon).", "r²SCAN+rVV10 single point (8 atoms, 160 k-points, spin-polarised): 2.0 min on 16 vCPUs (Intel Xeon).", "Together these used 3.7 vCPU-hours."]}}